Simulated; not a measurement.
{"material": "amorphous Si₆₆Zn₂₃Ca₁₁ oxide", "family": "silicate glasses and oxynitrides", "design": {"base": "Si", "second": "Ca", "second_percent": 11, "third": "Zn", "third_percent": 23, "fourth": null, "fourth_percent": 0, "nitrogen": 0}, "nominal_atomic_percent": {"Ca": 4.14, "O": 62.41, "Si": 24.81, "Zn": 8.65}, "method": "One cell of this glass, which learned potentials quenched from the melt and DFT then relaxed. One cell's values scatter about the glass's. Springs kept the hot anions from pairing. So fast a quench leaves more disorder than a real glass has, and the composition may really crystallise or unmix. VASP then calculated the cells in r²SCAN+rVV10 at one k-point, without spin. A cell counts as relaxed if no force is over 0.15 eV/Å. A learned potential proposes how the ions follow a strain or a field, and directions in which it slides are pinned. That can leave one cell's modulus a fifth too high. The moduli are Voigt's averages, an upper bound. Neighbours are counted within 1.32 times the cation's usual distance to its three nearest anions, and their means are over the cations. The mean bond length averages each kind of bond's median. The formation energy is from the elements' crystals and molecules, whose runs had their own cutoff and k-meshes, with no correction. The electrons' responses are plain r²SCAN's. The spectrum is of independent electrons on a finer mesh, with the empty bands raised by HSE06's shift. Tauc's line is fitted where α is 30,000 to 200,000 per cm, and no gap is given where it ends well below the cells' lowest transitions. The index is at 633 nm, from ε∞ in a finite field, with that spectrum's dispersion.", "check_against_measurements": {"summary": "Against measurements on dense films and bulk glasses of oxides and oxynitrides, this method's mean error, and its root-mean-square error in a change, were: density 1% low and 5% (45 cases); Young's modulus 18% low and 21% (29 cases); index 1% high and 3% (34 cases); dielectric constant κ 3% low and 37% (76 cases); Tauc gap 13% low and 23% (31 cases, and 1 with no value). Over amorphous materials of all sorts, they were 1% high and 2% for 50 bond lengths, and 1% high and 13% for 53 coordination numbers. No formation energy or thermal conductivity was compared.", "properties": {"density": {"bar": "met", "least_change_taken_as_resolved": "12%"}, "Young's modulus": {"bar": "missed, with an error in a change of 21% (23% among films), against a bar of 11% and 64% for predicting no change", "least_change_taken_as_resolved": "26%"}, "refractive index": {"bar": "missed, with an error in a change of 4.1% among films, against a bar of 3.5% and 19% for predicting no change", "least_change_taken_as_resolved": "7%"}, "dielectric constant κ": {"bar": "missed, with an error in a change of 37% (45% among films), against a bar of 15% and 90% for predicting no change", "least_change_taken_as_resolved": "45%"}, "Tauc gap": {"bar": "missed, with an error in a change of 23%, against a bar of 9% and 39% for predicting no change", "least_change_taken_as_resolved": "26%"}, "mean bond length": {"bar": "missed, with an error in a change of 2.7% among films, against a bar of 2% and 22% for predicting no change", "least_change_taken_as_resolved": "4%"}, "mean coordination number": {"bar": "missed, with an error in a change of 13% (15% among films), against a bar of 10% and 69% for predicting no change", "least_change_taken_as_resolved": "17%"}}}, "atoms_in_the_cell": {"Ca": 4, "O": 62, "Si": 25, "Zn": 8}, "density_g_per_cm3": 2.786, "mean_coordination": 4.189, "mean_bond_length_angstrom": 1.8, "formation_energy_ev_per_atom": -2.776, "static_dielectric_constant": 6.136, "refractive_index": 1.556, "tauc_gap_ev": 5.232, "electronic_dielectric_constant": 2.387, "hse06_gap_between_levels_at_gamma_ev": 4.876, "failures": ["It gave no elastic constants. They came out unstable, which this method's noise can cause."], "structure_from_the_learned_potential": {"cubic_cell_side_angstrom": 11.262, "positions_angstrom": {"Ca": [[9.02, 3.347, 6.198], [2.112, 6.196, 2.333], [8.209, 10.971, 8.471], [8.914, 1.94, 2.416]], "O": [[0.516, 5.586, 4.281], [5.157, 7.253, 1.733], [7.492, 9.912, 10.683], [9.015, 10.884, 6.073], [1.948, 4.226, 1.229], [2.814, 7.758, 0.906], [8.357, 0.662, 0.736], [7.524, 5.937, 1.471], [2.36, 2.02, 7.042], [0.02, 0.891, 3.839], [1.545, 10.938, 11.078], [8.373, 1.802, 4.578], [10.925, 3.395, 3.076], [11.065, 2.192, 6.439], [3.996, 6.873, 5.976], [4.967, 10.886, 3.334], [2.519, 2.097, 11.009], [6.064, 3.545, 8.712], [7.198, 7.948, 8.667], [9.224, 3.838, 1.066], [2.123, 2.68, 3.717], [7.329, 8.491, 2.275], [6.802, 3.308, 1.417], [8.441, 7.62, 6.342], [6.453, 0.913, 9.362], [4.755, 8.42, 7.974], [11.159, 4.866, 10.593], [6.494, 0.057, 5.407], [9.477, 9.604, 1.387], [2.883, 0.508, 1.897], [8.283, 10.689, 3.52], [6.553, 6.516, 3.855], [7.75, 5.473, 7.917], [10.959, 5.849, 2.019], [7.517, 4.777, 10.47], [0.667, 1.755, 1.507], [2.641, 9.097, 6.625], [4.992, 1.698, 7.408], [10.236, 5.256, 6.451], [5.062, 8.141, 10.518], [0.576, 8.745, 8.248], [11.247, 7.877, 10.547], [9.102, 5.015, 3.948], [0.169, 9.752, 5.886], [4.643, 2.753, 2.906], [0.919, 6.164, 8.662], [0.845, 7.19, 6.175], [9.687, 7.181, 8.627], [4.915, 9.287, 5.441], [2.541, 4.54, 9.975], [4.093, 3.119, 5.392], [1.473, 4.421, 6.349], [5.296, 1.107, 1.124], [0.653, 3.425, 8.571], [4.563, 9.847, 1.007], [3.829, 0.47, 5.493], [3.572, 5.024, 3.634], [7.756, 1.915, 7.443], [4.46, 3.657, 0.392], [9.877, 10.62, 10.143], [9.376, 8.296, 3.841], [5.516, 6.043, 9.134]], "Si": [[3.813, 1.844, 6.364], [10.572, 5.011, 3.351], [6.357, 2.027, 8.215], [2.865, 3.661, 0.035], [1.101, 8.701, 6.679], [1.061, 2.996, 7.054], [4.303, 8.235, 0.693], [0.421, 5.621, 5.939], [5.621, 7.667, 9.1], [0.729, 2.113, 3.157], [6.643, 7.032, 2.305], [8.657, 9.276, 2.77], [4.088, 8.359, 6.498], [3.551, 3.443, 3.904], [8.027, 0.29, 4.93], [6.695, 4.944, 9.084], [1.873, 0.931, 0.671], [8.826, 10.493, 0.122], [5.284, 2.759, 1.446], [11.23, 7.432, 8.98], [4.369, 11.162, 1.888], [7.798, 4.484, 0.772], [5.036, 10.81, 4.943], [8.289, 7.026, 7.842], [1.017, 4.735, 9.432]], "Zn": [[0.272, 9.798, 10.533], [11.223, 3.737, 0.893], [4.84, 6.117, 4.558], [8.413, 6.632, 4.656], [9.631, 9.051, 5.614], [11.003, 0.421, 5.661], [6.522, 0.259, 11.106], [10.683, 6.484, 0.343]]}}, "structure_relaxed_by_dft": {"cubic_cell_side_angstrom": 11.232, "positions_angstrom": {"Ca": [[8.976, 3.372, 6.168], [2.078, 6.208, 2.331], [8.225, 10.984, 8.446], [8.883, 1.941, 2.407]], "O": [[0.507, 5.564, 4.273], [5.122, 7.233, 1.74], [7.483, 9.863, 10.662], [8.995, 10.866, 6.067], [1.954, 4.222, 1.232], [2.782, 7.736, 0.879], [8.359, 0.661, 0.722], [7.498, 5.926, 1.456], [2.338, 2.002, 7.013], [0.006, 0.864, 3.819], [1.545, 10.915, 11.046], [8.348, 1.813, 4.562], [10.887, 3.376, 3.073], [11.021, 2.218, 6.39], [3.976, 6.845, 5.972], [4.988, 10.861, 3.316], [2.537, 2.1, 10.98], [6.019, 3.523, 8.692], [7.193, 7.903, 8.659], [9.213, 3.832, 1.057], [2.107, 2.664, 3.724], [7.311, 8.474, 2.262], [6.798, 3.295, 1.43], [8.422, 7.595, 6.324], [6.452, 0.901, 9.342], [4.766, 8.409, 7.954], [11.136, 4.857, 10.559], [6.477, 0.062, 5.409], [9.474, 9.577, 1.387], [2.878, 0.521, 1.905], [8.26, 10.665, 3.514], [6.538, 6.491, 3.844], [7.719, 5.437, 7.88], [10.896, 5.838, 2.022], [7.5, 4.746, 10.433], [0.668, 1.76, 1.493], [2.642, 9.083, 6.629], [4.966, 1.66, 7.394], [10.22, 5.251, 6.46], [5.058, 8.123, 10.499], [0.56, 8.734, 8.234], [11.21, 7.845, 10.534], [9.061, 4.969, 3.966], [0.175, 9.743, 5.868], [4.622, 2.754, 2.9], [0.936, 6.158, 8.628], [0.844, 7.188, 6.148], [9.663, 7.138, 8.614], [4.902, 9.252, 5.415], [2.551, 4.539, 9.939], [4.087, 3.115, 5.385], [1.489, 4.423, 6.336], [5.284, 1.109, 1.114], [0.653, 3.412, 8.55], [4.535, 9.819, 1.006], [3.81, 0.465, 5.457], [3.536, 5.021, 3.621], [7.731, 1.918, 7.413], [4.473, 3.67, 0.387], [9.867, 10.581, 10.099], [9.361, 8.268, 3.833], [5.492, 6.02, 9.118]], "Si": [[3.795, 1.83, 6.344], [10.528, 4.985, 3.349], [6.329, 2.011, 8.192], [2.876, 3.668, 0.033], [1.101, 8.695, 6.669], [1.052, 2.998, 7.028], [4.277, 8.21, 0.687], [0.43, 5.616, 5.929], [5.615, 7.645, 9.084], [0.716, 2.097, 3.152], [6.618, 7.017, 2.297], [8.641, 9.254, 2.763], [4.082, 8.336, 6.49], [3.528, 3.441, 3.9], [8.005, 0.301, 4.924], [6.666, 4.918, 9.056], [1.877, 0.938, 0.666], [8.824, 10.455, 0.116], [5.277, 2.756, 1.445], [11.202, 7.409, 8.966], [4.362, 11.137, 1.883], [7.782, 4.471, 0.768], [5.028, 10.778, 4.926], [8.272, 6.989, 7.82], [1.025, 4.729, 9.398]], "Zn": [[0.296, 9.754, 10.495], [11.202, 3.708, 0.87], [4.822, 6.098, 4.546], [8.388, 6.613, 4.636], [9.608, 9.023, 5.61], [10.963, 0.431, 5.655], [6.509, 0.239, 11.081], [10.595, 6.451, 0.339]]}}, "run_times": ["melt and quench on the learned potential PET-MAD-S 1.6 (with VASP's single points, to correct its pressure), 6 runs (98 to 101 atoms): 3,524 to 9,009 s each on 4 vCPUs (AMD EPYC, Intel Xeon).", "r²SCAN+rVV10 relaxation in VASP, 6 runs (98 to 101 atoms): 614 to 3,551 s each on 16 vCPUs (AMD EPYC).", "r²SCAN response to a field in VASP, 4 runs (99 to 101 atoms): 1,234 to 2,352 s each on 16 vCPUs (AMD EPYC).", "r²SCAN+rVV10 force constants in VASP, 4 runs (99 to 101 atoms): 1,385 to 1,730 s each on 16 vCPUs (AMD EPYC).", "r²SCAN+rVV10 elastic constants in VASP, 5 runs (98 to 101 atoms): 2,200 to 2,833 s each on 16 vCPUs (AMD EPYC, Intel Xeon).", "HSE06 levels in VASP, 4 runs (99 to 101 atoms): 216 to 276 s each on 16 vCPUs (AMD EPYC, Intel Xeon).", "r²SCAN optical spectrum in VASP, 4 runs (99 to 101 atoms): 753 to 1,062 s each on 16 vCPUs (AMD EPYC).", "r²SCAN+rVV10 elastic constants in VASP, with no result: 2,323 s on 16 vCPUs (AMD EPYC)."]}